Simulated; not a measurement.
{"formula": "LaTaON2", "space_group": "P2_1/c", "property": "effective masses", "method": {"name": "r²SCAN without spin–orbit coupling or phonons, as the bare bands' conductivity masses, averaged over each edge's carriers at 300 K", "program": "The DFT code and BoltzTraP2 26.3.1", "known_error": "In our tests against HSE06 with spin–orbit coupling, r²SCAN's mean masses were 8% off for the electrons of 12 semiconductors and 13% off for the holes of nine, which were mostly too light."}, "notes": ["A carrier's mass is the harmonic mean over directions.", "The distance to the next band is the least at one k-point, among the states within 0.1 eV of the edge.", "Spin–orbit coupling on its heavy atoms can change the masses markedly.", "Coordinates of k are in the reciprocal axes of the conventional cell.", "The remaining notes are on the crystal's structure and ground state.", "The gap in r²SCAN is typically 20 to 30% too narrow, by our tests."], "structure": {"cell": {"a": 5.694, "b": 5.665, "c": 8.179, "beta": 90.03}, "sites": [["La", "4e", 0.2417, 0.2493, 0], ["Ta", "4e", 0.2631, 0.7459, 0.7497], ["O", "4e", 0.0638, 0.0708, 0.7488], ["N", "4e", 0.2211, 0.747, 0.5001], ["N", "4e", 0.4482, 0.0469, 0.2513]], "relaxed_in": "r²SCAN", "starting_structure": "a calculated one from the Open Quantum Materials Database"}, "values": {"electron_mass_mₑ": 0.76, "electron_masses_by_direction_mₑ": {"at 5° from the normal to the ab plane": 0.48, "at 5° from a": 0.88, "along b": 1.4}, "electron_density_of_states_mass_mₑ": 0.79, "effective_density_of_conduction_states_at_300_K_per_cm3": 1.8e+19, "conduction_bottom_at": "Γ", "distance_to_the_next_conduction_band_eV": 0.12, "hole_mass_mₑ": 2.2, "hole_masses_by_direction_mₑ": {"along c": 1.8, "along a": 2.4, "along b": 2.6}, "hole_density_of_states_mass_mₑ": 3.9, "effective_density_of_valence_states_at_300_K_per_cm3": 1.9e+20, "valence_top_at": "zone-boundary point k = (0.5, 0.5, 0)", "distance_to_the_next_valence_band_eV": 0.0}, "ground_state": {"method": "r²SCAN", "program": "dft", "energy_above_hull_meV_per_atom": 0, "magnetic_order": "none"}, "notes_on_the_results": {"notes": ["Two bands meet at the valence top.", "The remaining notes are on the crystal's structure and ground state.", "The crystal's structure is within 0.1 Å of space group Pbcm."]}, "run_times": {"this_property": ["r²SCAN single point with band energies, 6 runs (20 atoms, 36 k-points): from 9 s (bands at 63 k-points) to 38 s (bands at 320 k-points) on 16 vCPUs (AMD EPYC), summing to 2.0 min.", "r²SCAN single point with band energies (20 atoms, 36 k-points, bands at 1 k-point): 16 s on 4 vCPUs (AMD EPYC).", "BoltzTraP2, band interpolation and Boltzmann transport (20 atoms, 7 bands, 636 irreducible k-points): 35 s on 4 vCPUs (Intel Xeon).", "Together these used 36 vCPU-minutes."]}}